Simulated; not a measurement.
{"formula": "TiAl3", "space_group": "I4/mmm", "property": "surface energy and work function", "of": {"face": "(1 0 1)", "terminations": ["Al, with Al at 0.87 Å and Ti at 1.75 Å beneath it as cut", "Al, with Ti at 0.87 Å beneath it as cut"]}, "method": {"name": "r²SCAN on a slab", "program": "dft", "known_error": "In our r²SCAN tests, work functions were 0.2 eV too low on average and up to 0.7 (37 faces of 16 crystals), and five elements' mean surface energies within 21% of measurement; compounds' are untested."}, "notes": ["The surface stress is rough: in our test on one face of a metal, it went from 0.8 to 1.9 N/m with the mesh and the thickness.", "The cut breaks 33.5 Al–Al (2.70 to 2.87 Å) and 22.3 Ti–Al (2.70 to 2.87 Å) bonds per nm², for the two new faces together.", "The slab's two sides differ, so its energy and stress are their means, and any pair of numbers is in the order of the terminations.", "The slab is bare and stoichiometric. A learned potential (PET-OMat) chose its cut and starting positions, from which r²SCAN relaxed it, with its middle held. A reconstruction may have been missed, and no other thickness was tried."], "caution": "The crystal's structure or ground state is in some doubt; see the notes after the results.", "structure": {"cell": {"a": 3.824, "c": 8.562}, "sites": [["Ti", "2a", 0, 0, 0], ["Al", "2b", 0, 0, 0.5], ["Al", "4d", 0, 0.5, 0.25]], "relaxed_in": "r²SCAN", "starting_structure": "a calculated one from the Materials Project", "slab": {"atoms": 16, "thickness_A": 14.0, "surface_cell": {"a": 3.82, "b": 5.06, "gamma": 112.2}}}, "values": {"mean_surface_energy_J_per_m2": 2.01, "work_function_eV": [4.03, 4.41], "mean_tensile_surface_stress_averaged_over_directions_N_per_m": 1.5, "outer_atoms_move_out_from_slab_middle_A": [{"Al": -0.15}, {"Al": -0.09}]}, "ground_state": {"method": "r²SCAN", "program": "dft", "energy_above_hull_meV_per_atom": 9, "magnetic_order": "none"}, "notes_on_the_results": {"notes": ["Another cut of this face gives 1.88 J/m².", "The remaining notes are on the crystal's structure and ground state.", "The crystal lies 9 meV per atom above another structure of this formula, in space group I4/mmm too but with its atoms arranged differently."]}, "run_times": {"this_property": ["The learned potential PET-OMat, first guess at the structure, which DFT may not use (4 atoms): 8 s on 4 vCPUs (Intel Xeon).", "The learned potential PET-OMat, screening and relaxations of candidate slabs, 3 runs (at most 112 atoms): from 22 s (1 face) to 96 s (13 faces) on 16 vCPUs (AMD EPYC), summing to 2.4 min.", "r²SCAN relaxation in a fixed cell, 2 runs (cell with vacuum, 4 steps): 19 s (16 atoms, 100 k-points) and 39 s (28 atoms, 56 k-points) on 4 vCPUs (AMD EPYC 9R45).", "r²SCAN relaxation in a fixed cell (16 atoms, 100 k-points, cell with vacuum, 5 steps): 20 s on 16 vCPUs (AMD EPYC).", "r²SCAN relaxation in a fixed cell (32 atoms, 40 k-points, cell with vacuum, 4 steps): 3 s on one H100 GPU.", "r²SCAN single point, 2 runs (cell with vacuum): 3 s (28 atoms, 110 k-points) and 4 s (32 atoms, 88 k-points) on one H100 GPU.", "r²SCAN single point, 5 runs: from 19 s (4 atoms, 3,190 k-points) to 36 s (8 atoms, 1,672 k-points) on 4 vCPUs, summing to 2.0 min.", "r²SCAN single point (16 atoms, 225 k-points, cell with vacuum): 19 s on 16 vCPUs (AMD EPYC).", "Together these used 61 vCPU-minutes and 10 s of an H100.", "These runs were for 4 cuts of its faces together."]}}